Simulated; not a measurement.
{"formula": "Rh4SnGe3", "space_group": "Pm", "property": "relaxed structure and formation energy", "method": {"name": "r²SCAN", "program": "dft", "known_error": "On alloys and other crystals with few anions or none in our tests, it missed measured formation enthalpies by 0.05 eV per atom and volumes by 1.5% on average. Its competing phases and elements may have used any of our builds. Put on one zero, their energies agreed within 0.13 meV per atom in nine of ten, but about one magnetic run in fifty ended in another state."}, "notes": ["A learned potential took the relaxation's first steps, and DFT finished it. No distortion of lower symmetry was looked for, except any that an order of spins or orbitals brings, so the crystal may be unstable against one.", "The values with spin–orbit coupling rest on a further run, with no atom moved. All the others leave it out.", "The hull is built from a list of measured and predicted phases of these elements, in the same method. Most of those were relaxed by a learned potential and then loosely by DFT, which in a few left the potential's cell as it was.", "In our tests the cohesive energies of 22 transition metals missed by 0.4 eV per atom on average, and a compound carries its elements' errors in proportion.", "The states at the Fermi level are averaged over about 0.1 eV.", "A label such as Rh1 counts that element's sites, in the structure's order.", "The formation energy is relative to fcc Rh, grey Sn and diamond Ge.", "Our list of phases has no other structure of this formula, so none was compared.", "r²SCAN puts grey tin, the reference for Sn, about 0.1 eV per atom too far below white tin, the metal (against the real difference in Mehl et al., arXiv:2010.07168). So a metal's formation energy can be about 0.1 eV too high for each Sn atom, as our fit to measured intermetallics also finds, with a wide scatter. That changes its energy above the hull only where elemental Sn is a competing phase."], "structure": {"cell": {"a": 5.709, "b": 3.486, "c": 6.467, "beta": 90.37}, "sites": [["Rh", "1a", 0, 0, 0], ["Rh", "1a", 0.4901, 0, 0.0752], ["Rh", "1b", 0.0102, 0.5, 0.6121], ["Rh", "1b", 0.4918, 0.5, 0.5133], ["Sn", "1a", 0.8049, 0, 0.3705], ["Ge", "1a", 0.3029, 0, 0.7249], ["Ge", "1b", 0.2027, 0.5, 0.2228], ["Ge", "1b", 0.6991, 0.5, 0.8727]], "relaxed_in": "r²SCAN", "before_relaxation": {"source": "a calculated one from the Open Quantum Materials Database", "space_group": "Pm", "cell": {"a": 5.783, "b": 3.461, "c": 6.584, "beta": 90.43}, "sites": [["Rh", "1a", 0, 0, 0], ["Rh", "1a", 0.49, 0, 0.0788], ["Rh", "1b", 0.0108, 0.5, 0.6139], ["Rh", "1b", 0.4933, 0.5, 0.5121], ["Sn", "1a", 0.8073, 0, 0.3681], ["Ge", "1a", 0.3046, 0, 0.7294], ["Ge", "1b", 0.2041, 0.5, 0.2262], ["Ge", "1b", 0.698, 0.5, 0.87]]}}, "values": {"formation_energy_eV_per_atom": -0.51, "energy_above_hull_meV_per_atom": 46, "cohesive_energy_eV_per_atom": 5.09, "band_gap_eV": 0.0, "states_at_fermi_level_per_eV_per_atom": 0.48, "unenhanced_sommerfeld_coefficient_mJ_per_K2_per_mol_of_atoms": 1.14, "density_g_per_cm3": 9.66, "volume_Å3_per_atom": 16.08, "magnetic_order": "none", "formation_energy_with_spin_orbit_eV_per_atom": -0.506, "band_gap_with_spin_orbit_eV": 0.0, "states_at_fermi_level_with_spin_orbit_per_eV_per_atom": 0.49, "dimensions_of_bonding": 3, "is_polar": true, "nearest_neighbours_Å": {"Rh–Ge": 2.46, "Rh–Sn": 2.61}, "neighbours": {"Rh1": "5 Ge (1 at 2.49, 2 at 2.54 and 2 at 2.58 Å), 1 Sn at 2.65 Å and 4 Rh (1 at 2.84, 1 at 2.95 and 2 at 3.06 Å)", "Rh2": "5 Ge (2 at 2.49, 1 at 2.50 and 2 at 2.58 Å), 1 Sn at 2.61 Å and 2 Rh at 2.84 and 2.95 Å", "Rh3": "4 Ge (1 at 2.46, 2 at 2.52 and 1 at 2.75 Å), 2 Sn at 2.61 Å and 4 Rh (1 at 2.83, 1 at 3.02 and 2 at 3.06 Å)", "Rh4": "4 Ge (2 at 2.47, 1 at 2.49 and 1 at 2.60 Å), 2 Sn at 2.67 Å and 2 Rh at 2.83 and 3.02 Å", "Sn": "6 Rh (3 at 2.61, 1 at 2.65 and 2 at 2.67 Å) and 2 Ge at 3.02 Å", "Ge1": "6 Rh at 2.47 to 2.52 Å [distorted trigonal prism]", "Ge2": "6 Rh at 2.49 to 2.75 Å and 2 Sn at 3.02 Å", "Ge3": "6 Rh at 2.46 to 2.60 Å [distorted trigonal prism]"}, "shortest_distances_of_other_pairs_Å": {"Ge–Ge": 3.01, "Sn–Sn": 3.49}, "lowest_mixture_of_other_formulas": [{"formula": "RhGe", "space_group": "Pnma", "share_of_atoms": 0.5, "formation_energy_eV_per_atom": -0.558, "structure_is_from": "the Materials Project"}, {"formula": "Rh2SnGe", "space_group": "P2_1/c", "share_of_atoms": 0.5, "formation_energy_eV_per_atom": -0.553, "structure_is_from": "Alexandria"}], "energy_above_that_mixture_meV_per_atom": 46}, "notes_on_the_results": {"notes": ["No lower state came from starting with parallel spins."]}, "run_times": {"relaxation_and_ground_state": ["The learned potential PET-MAD, first guess at the structure, which DFT may not use (8 atoms): 13 s on 4 vCPUs (AMD EPYC).", "r²SCAN single point, 4 runs (8 atoms): from 16 s (240 k-points, light settings) to 31 s (240 k-points, spin-polarised, light settings) on 4 vCPUs (AMD EPYC), summing to 93 s.", "r²SCAN single point (8 atoms, 672 k-points): 12 s on 16 vCPUs (AMD EPYC).", "r²SCAN relaxation (8 atoms, 288 k-points, 8 steps): 30 s on 16 vCPUs (AMD EPYC).", "r²SCAN single point with band energies (8 atoms, 320 k-points, bands at 435 k-points): 15 s on 16 vCPUs (AMD EPYC).", "r²SCAN single point with density of states (8 atoms, 180 k-points, 1,440-point k-mesh for the density of states): 16 s on 16 vCPUs (AMD EPYC).", "r²SCAN+SOC single point with density of states (8 atoms, 180 k-points, 1,440-point k-mesh for the density of states): 60 s on 16 vCPUs (AMD EPYC).", "Together these used 43 vCPU-minutes."]}}